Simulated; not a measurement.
{"formula": "Sr4GeBr4", "space_group": "C2/m", "property": "effective masses", "method": {"name": "r²SCAN+rVV10 without spin–orbit coupling or phonons, as the bare bands' conductivity masses, averaged over each edge's carriers at 300 K", "program": "The DFT code and BoltzTraP2 26.3.1", "known_error": "In our tests against HSE06 with spin–orbit coupling, r²SCAN's mean masses were 8% off for the electrons of 12 semiconductors and 13% off for the holes of nine, which were mostly too light."}, "notes": ["A carrier's mass is the harmonic mean over directions.", "The distance to the next band is the least at one k-point, among the states within 0.1 eV of the edge.", "Coordinates of k are in the reciprocal axes of the conventional cell."], "caution": "The crystal's structure or ground state is in some doubt; see the notes after the results.", "values": {"electron_mass_mₑ": 0.48, "electron_masses_by_direction_mₑ": {"along b": 0.28, "at 18° from a": 0.5, "at 18° from the normal to the ab plane": 1.4}, "electron_density_of_states_mass_mₑ": 0.6, "effective_density_of_conduction_states_at_300_K_per_cm3": 1.2e+19, "conduction_bottom_at": "zone-boundary point k = (1, 0, 0)", "distance_to_the_next_conduction_band_eV": 0.6, "hole_mass_mₑ": 0.79, "hole_masses_by_direction_mₑ": {"along b": 0.27, "at 7° from the normal to the bc plane": 12, "at 7° from c": 20}, "hole_density_of_states_mass_mₑ": 2.2, "effective_density_of_valence_states_at_300_K_per_cm3": 8.4e+19, "valence_top_at": "Γ", "distance_to_the_next_valence_band_eV": 0.76}, "structure": {"cell": {"a": 15.005, "b": 4.543, "c": 10.69, "beta": 118.62}, "sites": [["Sr", "4i", 0.1876, 0, 0.2833], ["Sr", "4i", 0.4159, 0, 0.1043], ["Ge", "2a", 0, 0, 0], ["Br", "4i", 0.2012, 0, 0.8008], ["Br", "4i", 0.3835, 0, 0.5836]], "relaxed_in": "r²SCAN+rVV10", "starting_structure": "a calculated one from the Alexandria database"}, "ground_state": {"method": "r²SCAN+rVV10", "program": "dft", "energy_above_hull_meV_per_atom": 6, "magnetic_order": "none"}, "notes_on_the_results": {"notes": ["The remaining notes are on the crystal's structure and ground state.", "At its size, the gap in r²SCAN+rVV10 is typically 20 to 40% too narrow, by our tests, and can be under half the real one."]}, "run_times": {"this_property": ["r²SCAN+rVV10 single point with band energies, 6 runs (9 atoms, 81 k-points): from 9 s (bands at 55 k-points) to 13 s (bands at 320 k-points) on 16 vCPUs (AMD EPYC), summing to 66 s.", "BoltzTraP2, band interpolation and Boltzmann transport (9 atoms, 3 bands, 610 irreducible k-points): 24 s on 4 vCPUs (Intel Xeon).", "Together these used 19 vCPU-minutes."]}}